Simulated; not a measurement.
{"step": "ScCp2Cl* → ScCpCl* + (Cp)*", "abbreviations": {"Cp": "cyclopentadienyl, C5H5"}, "face": "Al₃Sc(111)", "about": "Part of a network of reactions for the thermal atomic layer deposition of Al3Sc on itself. The slab was cut from the crystal at rev-vdW-DF2's lattice (a = 4.094 Å), and is 7.3 Å thick, with its lowest 50% of atoms held and Al and Sc outermost. In rev-vdW-DF2 it had the lowest surface energy of 9 endings of 5 low-index faces that aren't polar, each in its smallest cell, at chemical potentials midway between those of the film's equilibria with its two neighbouring solids. In rev-vdW-DF2's tests of this slab with Cl, CO and an adatom, a finer k-mesh than the energies' moved an energy of adsorption by up to 0.03 eV (2.3%), a wider cell (where the site was the same) by 0.04 eV (2.8%), and more held layers by 0.11 eV (7.6%), where the percentages are of those energies' mean size.", "method": "Plane-wave PAW DFT in our DFT code. rev-vdW-DF2 made the structures and vibrations, from starts that learned potentials proposed, and r²SCAN+rVV10, optB88-vdW and RPBE are single points on those structures. optB88-vdW is close kin to rev-vdW-DF2, so their agreement shows little, and RPBE has no dispersion, so it binds large fragments too weakly. A star marks what is adsorbed. Each fragment is alone in its cell on a clean face, where a film that grows is crowded and rough. Energies are electronic, with no zero-point energy unless they say so. The slab is Al84Sc28, with its lowest 56 atoms held, in a cell of 2.03 nm² by 27.5 Å, with a dipole correction. Its k-mesh is 2×2 shifted for structures and 2×2 shifted for energies, which are extrapolated from a Gaussian smearing of 0.2 eV. Each energy had a search for lower electronic states. rev-vdW-DF2's also tested for a magnet, and the other methods have spin only where it found one. Wavenumbers are with the slab held still, so by the reduced mass the stretch of a bond to one of its atoms is too low, by up to about half where that atom is much the lighter. Reactants and products are each at their lowest found, and apart, from runs that aren't among those timed here. For a metal complex that any cycle doses, a whole silane, H2, O2, O3 and N2O, that is only among the forms in which it lands from the gas. Free molecules and solids were relaxed in rev-vdW-DF2 too, in cells and meshes of their own, and each method has one cutoff for them and the slab. Atoms count as bonded within 1.22 times the sum of their covalent radii plus 0.1 Å, and hollows of different stacking aren't told apart.", "search": "The learned potential PET-MAD began 32 scans, and refined the lowest, which it also tried at 24 other places. Another learned potential climbed from 32 copies of the lowest tops. DFT tried 2 of the lowest paths, and a lower one may exist. Moves between sites and conformers are taken to be faster than the step. One calculator jumped between all these structures, which is the likely cause of any warning on its trajectory's energy.", "known_errors": ["Against 15 barriers of small molecules on Ru, Rh, Ir and NiAl, derived from measurements (three are those of functionals that match molecular beams, one of them RPBE), the mean absolute error was 0.41 eV (46% of the mean size) in rev-vdW-DF2, 0.50 (55%) in r²SCAN+rVV10, 0.35 (39%) in optB88-vdW and 0.16 (18%) in RPBE. On average rev-vdW-DF2 put the 7 from the gas 0.56 eV (77%) too low, the 5 splittings on the surface 0.29 eV (31%) too low and the 3 recombinations 0.28 eV (22%) too high. In rev-vdW-DF2, 29 differences between them of over 0.2 eV (0.87 on average) were 58% off, and 86% had the right sign. So rev-vdW-DF2 missed our pass mark (0.2 eV and 25%, with differences under 50% off and 85% right in sign). RPBE met it. Trends between faces are barely tested. No measured case had a halogen, a precursor or a large ligand, or was on Mo or a silicide.", "In all 26 whole reactions that were checked against tabulated enthalpies (of metal halides, carbonyls and RuO₄), all four methods put the way from the gaseous precursor to the film too far uphill, by a mean 1.6 to 1.9 eV a molecule (47% to 57% of the mean size). Their spread doesn't show this error, and how it's shared among the steps is unknown.", "A random 162 steps were searched again on PET-MAD alone, about three times as hard and from another seed. In rev-vdW-DF2 its top was over 0.1 eV lower (about 14% of a typical barrier) in 24, and that much higher in 11. Only 10 of the lower ones were converged saddles that lead to the products, and those were at most 0.5 eV lower.", "As a test of the program alone, VASP made r²SCAN+rVV10 single points on the same structures for 1099 steps of smaller fragments without spin. Its barriers differed from our DFT code's by a mean 0.004 eV (0.6% of their mean size), and by at most 0.03."], "outcome": "The top is a saddle that was converged on DFT's forces, with a negative curvature along its mode. DFT relaxations from its two sides gave the structures before and after it. Those could stop at 0.05 eV/Å, so either may be a shelf and no true minimum. It's the highest point of a path of several stages, not all of which DFT followed. ", "top_above_the_reactants_eV": {"rev-vdW-DF2": 0.22, "r²SCAN+rVV10": 0.26, "optB88-vdW": 0.25, "RPBE": 0.65, "range": "0.43 eV, 125% of their mean size (0.04 eV without RPBE)"}, "top_above_the_free_molecule_eV": {"rev-vdW-DF2": -1.17, "r²SCAN+rVV10": -1.15, "optB88-vdW": -1.26, "RPBE": 0.49, "range": "1.75 eV, 172% of their mean size (0.11 eV without RPBE)", "signs": "differ, but only by RPBE's"}, "reaction_energy_eV": {"rev-vdW-DF2": -0.8, "r²SCAN+rVV10": -0.8, "optB88-vdW": -0.7, "RPBE": -0.57, "range": "0.23 eV, 32% of their mean size (0.10 eV without RPBE)", "signs": "agree"}, "rates": {"about": "By transition-state theory, at kT/h over the highest in free energy of the top and the two sides, with no tunnelling, diffusion or count of equivalent paths. Where two fragments meet, a constant is per site, and is to be multiplied by both coverages. The adsorbate's atoms vibrate harmonically on a rigid slab, with imaginary modes and those under 50 cm⁻¹ raised to that, which understates the entropy of what is loosely bound.", "°C": [200, 300, 400], "forward": {"rev-vdW-DF2_zero_point_change_to_the_top_eV": -0.05, "rev-vdW-DF2_prefactor_over_the_top_at_300_°C_per_s": "1.8e+12", "log10_rate_constant_per_s": {"rev-vdW-DF2": [10.4, 10.7, 11.0], "r²SCAN+rVV10": [10.0, 10.4, 10.7], "optB88-vdW": [10.1, 10.5, 10.8], "RPBE": [5.8, 7.0, 7.8], "range": [4.6, 3.7, 3.2], "range_without_RPBE": [0.4, 0.3, 0.3]}}, "backward": {"rev-vdW-DF2_zero_point_change_to_the_top_eV": -0.03, "rev-vdW-DF2_prefactor_over_the_top_at_300_°C_per_s": "1.0e+12", "log10_rate_constant_per_s": {"rev-vdW-DF2": [1.4, 3.3, 4.6], "r²SCAN+rVV10": [1.0, 2.9, 4.3], "optB88-vdW": [2.2, 3.9, 5.1], "RPBE": [-0.7, 1.5, 3.1], "range": [2.9, 2.4, 2.0], "range_without_RPBE": [1.2, 1.0, 0.8]}}, "from_the_gas": {"about": "Of an ideal gas that is trapped at every collision, and then either leaves or takes this step, on 15 sites a nm².", "collisions_per_site_and_s_at_10_Pa": [5600.0, 5100.0, 4700.0], "log10_chance_per_collision": {"rev-vdW-DF2": [0.0, 0.0, 0.0], "r²SCAN+rVV10": [0.0, 0.0, 0.0], "optB88-vdW": [0.0, 0.0, 0.0], "RPBE": [-10.8, -9.7, -9.0], "range": [10.8, 9.7, 9.0], "range_without_RPBE": [0.0, 0.0, 0.0]}}}, "in_rev-vdW-DF2": {"apart": {"ScCp2Cl*": "Cl to 1 Sc", "ScCpCl*": "Sc to 3 Al and 1 Sc; Cl to 1 Sc", "(Cp)*": "C to 1 Sc (×5)"}, "along_the_path": {"before": {"eV_against_the_top_on_the_structures_mesh": -0.1, "parting_Sc1–C10_Å": 2.46, "bonded": "Sc to 2 Al; H to 1 Sc; Cl to 1 Sc"}, "top": {"eV_against_the_top_on_the_structures_mesh": 0.0, "parting_Sc1–C10_Å": 2.44, "bonded": "Sc to 3 Al; C to 1 Sc; H to 1 Sc; Cl to 1 Sc"}, "after": {"eV_against_the_top_on_the_structures_mesh": -0.74, "parting_Sc1–C10_Å": 2.99, "bonded": "Sc to 3 Al; C to 1 Sc (×5); Cl to 1 Sc"}}, "at_the_top": {"bonds_to_the_slab_Å": {"Sc1–Al(s)": [3.06, 3.15, 3.23], "C4–Sc(s)": [2.62], "H5–Sc(s)": [2.24], "Cl22–Sc(s)": [2.51]}, "own_bonds_Å": {"C2–C4": 1.42, "C4–C6": 1.42, "Sc1–C8": 2.58, "C6–C8": 1.41, "Sc1–C10": 2.44, "C2–C10": 1.41, "C8–C10": 1.43, "Sc1–C12": 2.55, "Sc1–C14": 2.53, "C12–C14": 1.42, "Sc1–C16": 2.51, "C14–C16": 1.42, "Sc1–C18": 2.52, "C16–C18": 1.41, "Sc1–C20": 2.52, "C12–C20": 1.42, "C18–C20": 1.42, "Sc1–Cl22": 2.7}, "bader_charge_e": -0.34, "bader_charges_e": {"Sc1": 1.6, "C2": -0.1, "C4": -0.22, "C6": -0.1, "C8": -0.15, "C10": -0.19, "C12": -0.18, "C14": -0.16, "C16": -0.13, "C18": -0.12, "C20": -0.14, "Cl22": -0.74}, "work_function_eV": {"clean": 4.43, "with_it": 4.19}, "d_band_centre_of_the_bonded_atoms_when_clean_eV": 1.96, "largest_move_of_a_slab_atom_Å": 0.29, "wavenumbers_cm-1": "76i 39 41 50 81 84 107 115 134 142 147 163 193 220 232 259 297 302 586 591 593 595 727 758 762 785 790 795 818 820 822 825 857 882 892 896 967 988 1004 1020 1038 1041 1057 1065 1123 1130 1229 1234 1338 1353 1355 1363 1413 1415 1417 1430 2894 2974 3097 3115 3124 3130 3131 3141 3153 3164", "structure_Å": "Sc1 0.00 0.00 2.54; C2 -2.01 1.92 3.16; H3 -1.79 2.96 2.94; C4 -3.00 1.12 2.54; H5 -3.85 1.54 1.97; C6 -2.98 -0.16 3.15; H7 -3.65 -0.99 2.92; C8 -2.00 -0.15 4.16; H9 -1.84 -0.95 4.87; C10 -1.40 1.15 4.18; H11 -0.67 1.52 4.90; C12 1.38 -2.13 2.79; H13 1.53 -2.99 2.12; C14 2.27 -1.04 2.95; H15 3.13 -0.80 2.33; C16 1.90 -0.35 4.14; H17 2.39 0.53 4.53; C18 0.79 -1.02 4.70; H19 0.29 -0.74 5.62; C20 0.45 -2.11 3.86; H21 -0.36 -2.82 4.01; Cl22 1.34 2.34 2.47; Al(s) 1.59 -0.24 -0.18; Al(s) -1.14 -1.21 -0.04; Al(s) -0.60 1.59 -0.21; Sc(s) -3.28 0.73 -0.04; Sc(s) 2.09 2.59 0.09"}}, "notes": ["ScCp2Cl* is taken as it lands from the gas, with no full bond from its Sc to the slab. A form with one may be much lower, and may be the one in which it lands on another face.", "Whatever has over nine atoms other than H is in a wider cell than the rest. Each energy is taken against its own cell's clean slab."], "run_times": ["a search for a fragment's poses with the learned potential PET-MAD (134 atoms): 1,449 s on 16 vCPUs (Intel Xeon).", "a search for a step's saddles with the learned potential PET-MAD (134 atoms): 4,184 s on 16 vCPUs (AMD EPYC).", "rev-vdW-DF2 search for a saddle and its ends in our DFT code, with the learned potential PET-MAD choosing the steps (134 atoms): 2,393 s on 16 vCPUs (Intel Xeon).", "rev-vdW-DF2 relaxation of a slab in our DFT code (112 atoms): 53 s on 16 vCPUs (AMD EPYC).", "rev-vdW-DF2 single point on a slab in our DFT code, with a search for lower electronic states, 3 runs (112 to 134 atoms): 47 to 405 s each on 16 vCPUs (AMD EPYC).", "r²SCAN+rVV10 single point on a slab in our DFT code, with a search for lower electronic states, 2 runs (112 to 134 atoms): 153 to 172 s each on 16 vCPUs (AMD EPYC).", "optB88-vdW single point on a slab in our DFT code, with a search for lower electronic states, 2 runs (112 to 134 atoms): 37 to 67 s each on 16 vCPUs (AMD EPYC, Intel Xeon).", "RPBE single point on a slab in our DFT code, with a search for lower electronic states, 2 runs (112 to 134 atoms): 37 to 40 s each on 16 vCPUs (AMD EPYC).", "searches for saddles and their ends with a learned potential, and not DFT (134 atoms): 26 s on one shared H100.", "rev-vdW-DF2 force constants of an adsorbate by finite differences in our DFT code, 4 runs (134 atoms): 737 to 1,095 s each on 16 vCPUs (AMD EPYC)."]}